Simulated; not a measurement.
{"formula": "Rb2Cu2PuSe4", "space_group": "C2/m", "property": "magnetic ground state among collinear orders", "method": {"name": "r²SCAN+rVV10", "program": "dft", "known_error": "On compounds of Ce, Yb and the actinides in our tests, it told rightly whether a magnet has a net moment or is an antiferromagnet in 29 of 41, and gave moments to 30 of 43 that have no magnetic order."}, "notes": ["The moments are spins alone, and a site's is that within a sphere whose radius is about 0.4 of its atom's shortest bond.", "A label such as Se1 counts that element's sites, in the structure's order.", "The values with spin–orbit coupling rest on a further run, with no atom moved and the spins started along c. All the others leave it out. A small change in an actinide's spin doesn't show that the coupling matters little.", "A partly filled 5f shell has several states in r²SCAN, and a calculation can end in one that is up to 0.1 eV per atom above the lowest, with another gap and another ranking of the magnetic orders.", "The moments on plutonium are the spins alone, without the orbital moment, which opposes the spin and is usually as large or larger. The real moments on plutonium, and their order, may be quite different, or they may vanish. With five 5f electrons plutonium's real moment is about 1 μB at most, and with six it is zero, so a larger spin here doesn't mean a larger real moment.", "r²SCAN puts the filled 5f levels of plutonium too high and the empty ones too low, so the real gap may be much wider than r²SCAN's."], "caution": "Some of these results are doubtful; see the notes after them.", "structure": {"cell": {"a": 14.933, "b": 4.112, "c": 8.003, "beta": 109.1}, "sites": [["Rb", "4i", 0.1357, 0, 0.5603], ["Cu", "4i", 0.3189, 0, 0.0151], ["Pu", "2a", 0, 0, 0], ["Se", "4i", 0.1988, 0, 0.1692], ["Se", "4i", 0.4783, 0, 0.2305]], "relaxed_in": "r²SCAN+rVV10", "starting_structure": "a calculated one from the Alexandria database"}, "values": {"magnetic_order": "antiferromagnetic", "kind_of_order_is_decided_in_this_method": true, "net_moment_μB_per_formula_unit": 0.0, "site_moments_μB": {"Pu": [4.38, -4.38], "Se1": [0.07, -0.07]}, "with_spin_orbit": {"sizes_of_spin_moments_μB": {"Pu": 4.14}}, "without_it_on_the_same_k_points": {"sizes_of_spin_moments_μB": {"Pu": 4.38}}, "list_of_orders": [{"order": "the ground state's order (spins opposed in all of the Pu–Pu pairs at 4.11 Å, half at 7.74 Å and all at 8.00 Å)", "energy_meV_per_magnetic_atom": -5.8}, {"order": "spins opposed in all of the Pu–Pu pairs at 4.11 Å, half at 7.74 Å and none at 8.00 Å", "energy_meV_per_magnetic_atom": -5.2}, {"order": "spins opposed in none of the Pu–Pu pairs at 4.11 Å, none at 7.74 Å and all at 8.00 Å", "energy_meV_per_magnetic_atom": -1.5}, {"order": "parallel spins", "energy_meV_per_magnetic_atom": 0}]}, "ground_state": {"method": "r²SCAN+rVV10", "program": "dft", "energy_above_hull_meV_per_atom": 0}, "notes_on_the_results": {"notes": ["By their coarse meshes of k-points, the list's energies can be several meV off.", "Spins are opposed in all of the Pu–Pu pairs at 4.11 Å. The spins form alternating (1 1 −1) layers, 3.6 Å apart.", "This is the lowest state found from six collinear starts. The list's distances and energies, per Pu, are from rougher runs with fewer k-points, on the structure relaxed from parallel spins. With the full k-points, and relaxed only where that promised a gain, this state lies 5.8 meV per Pu below parallel spins. Relaxing this order promised next to no gain, so its structure is the one to which the parallel start relaxed. The list leaves out further states, from +2.4 up.", "The ground state's band edges weren't searched for again with spin–orbit coupling, so its gap with that may be too wide."]}}